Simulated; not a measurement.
{"formula": "Cu3PSe4", "space_group": "Pmn2_1", "property": "spontaneous polarisation and its reversal", "method": {"name": "r²SCAN, with a search for a non-polar structure from which the Berry phase could be followed, at 0 K", "program": "The DFT code, with our own scripts for that search"}, "notes": ["The reference was relaxed with its symmetry held, and is given with its own axes, origin and order of sites.", "The remaining notes are on the crystal's structure and ground state.", "r²SCAN puts Cu's and Ag's filled d levels too high, so such a compound's gap is typically 0.6 to 1.1 eV too narrow, and can close."], "caution": "Some of these results are doubtful; see the notes after them.", "values": {"spontaneous_polarisation_μC_per_cm2": null, "switching_barrier_upper_bound_meV_per_atom": null, "polar_well_depth_upper_bound_meV_per_atom": null, "ideal_switching_field_upper_bound_MV_per_cm": null, "reference_energy_above_the_crystal_meV_per_atom": 177, "reference_structure": {"space_group": "Pmmn", "origin_choice": 2, "cell": {"a": 4.987, "b": 9.742, "c": 6.076}, "sites": [["Cu", "2a", 0.25, 0.25, 0.161], ["Cu", "4e", 0.25, 0.0013, 0.6636], ["P", "2b", 0.25, 0.75, 0.1657], ["Se", "2a", 0.25, 0.25, 0.7482], ["Se", "2b", 0.25, 0.75, 0.78], ["Se", "4e", 0.25, 0.0013, 0.2497]]}}, "structure": {"cell": {"a": 7.675, "b": 6.667, "c": 6.377}, "sites": [["Cu", "2a", 0, 0.1538, 0], ["Cu", "4b", 0.2465, 0.3242, 0.4897], ["P", "2a", 0, 0.8275, 0.4989], ["Se", "2a", 0, 0.1453, 0.6231], ["Se", "2a", 0, 0.8214, 0.1424], ["Se", "4b", 0.2427, 0.6639, 0.6168]], "relaxed_in": "r²SCAN", "starting_structure": "a measured one from the Crystallography Open Database"}, "ground_state": {"method": "r²SCAN", "program": "dft", "energy_above_hull_meV_per_atom": 0, "magnetic_order": "none"}, "notes_on_the_results": {"notes": ["No polarisation or barrier is given. The reference is a non-polar structure halfway to the reversed crystal, but it has no gap, or one under 0.15 eV, in r²SCAN (whose gaps are usually too narrow). Routes that move the atoms far, as a large turn of a group does, or that shear the cell much, as sliding layers do, aren't tried.", "With no path to it, a reference this high says little of how firmly the crystal is polar, and no depth is given for the polar well."], "on_the_method": {"known_error": "In our tests on eight crystals a second program repeated the reference's energy within about 4 meV per atom, but those references all had sound paths to their crystals, and lay less than 200 meV per atom above them."}}, "run_times": {"this_property": ["r²SCAN relaxation, 2 runs (16 atoms): 61 s (120 k-points, 7 steps) and 1.9 min (72 k-points, 25 steps) on 16 vCPUs (AMD EPYC).", "r²SCAN single point (16 atoms, 320 k-points): 13 s on 16 vCPUs (AMD EPYC).", "Together these used 49 vCPU-minutes."]}}